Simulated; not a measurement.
{"material": "ZrCo₂ on ZnO(0001)", "family": "contacts to zinc oxide and gallium oxide", "design": {"semiconductor": "ZnO", "face": "(0001)", "contact": "ZrCo2"}, "name": "ZrCo₂ on ZnO(0001)", "semiconductor": "ZnO", "semiconductor_face": "(0001)", "contact": "ZrCo2", "contact_structure": "relaxed from COD 1532069", "contact_space_group": "Fd-3m", "spin": "collinear, started from parallel moments", "terminating_element": null, "segregated_element": null, "method": "Periodic cells of alternating semiconductor and contact, each with two interfaces and its own orientation of the contact, which takes the strain. The learned potential PET-MAD chose each cell's endings and arrangement. Our DFT code then relaxed all but the semiconductor's middle in r²SCAN (PAW, 480 eV). A barrier joins r²SCAN's Fermi level to the bulk's HSE06 band edges through the electrostatic potential in that middle, with spin–orbit coupling in the valence edge. It is the named face's, and the interface energy is the mean of that face's and the opposite one's. The interface energy is against the bulk semiconductor and the strained contact, whose strain energy is r²SCAN's, at the chemical potentials given, which are in the middle of any range that is left free, and against the pure element for any added atoms. What any stress in that crystal adds to their difference is taken out. The comparison with measurements doesn't test that strain energy. The interface energy with no reservoir has each cell at the potentials that favour it least, of those that the two crystals allow. A relaxation has settled once its forces are under 0.12 eV/Å and the next step promises under 0.03 eV, or once they are under 0.35 eV/Å and two steps have gained under 0.03 eV.", "check_against_measurements": {"summary": "This method failed its comparison with measurements on such contacts. Against published electron barriers of 28 contacts on ZnO and β-Ga₂O₃, it was 0.57 eV off (root mean square), and 0.28 eV too low on average. The difference between two contacts was 0.75 eV off, which is worse than the 0.25 eV of predicting none, as it makes barriers vary with the metal far more than measured ones do. Compounds and interface energies are unchecked. That comparison came before the search was made to favour stoichiometric faces, and a rerun of most of its cases was still worse than predicting none. The calculated gaps of ZnO and β-Ga₂O₃ are only 2.50 and 4.19 eV, against a measured 3.35 (as quoted in Allen's thesis, University of Canterbury, 2008) and 4.88 (as quoted by Mock et al., Physical Review B 96, 245205, 2017), so hole barriers are probably too low. So these values are this method's, and aren't known to be a real contact's.", "properties": {}}, "notes": ["on this polar face the barrier is rough, as the potential's slope in the semiconductor's middle is followed in a straight line to the face", "every interface is clean and at 0 K; the search lets the outer 3 to 4 Å of each crystal mix, which for a reactive metal can take up most or all of the contact, as that may be only 11 Å thick", "the search is short and can miss the lowest arrangement, and the barriers have no image lowering or band bending", "the k-mesh is shifted to leave out the zone's centre, so states at a band's very edge aren't sampled; a negative barrier means that the Fermi level lies in the band, and its size is rough", "VASP supplied the band edges' small steps from the k-mesh to the true extrema, and the spin–orbit shift", "in choosing the cells, any more or less O than a stoichiometric face has was priced at whichever end of the semiconductor's range of chemical potentials favours it least", "the search could add or remove outer atoms, so the element that meets the contact needn't be the one that usually ends this face"], "caution": "Some of these results are doubtful; see the notes after them.", "electron_barrier_eV": -0.91, "hole_barrier_eV": 3.41, "hse06_band_gap_eV": 2.5, "interface_energy_J_per_m2": -2.98, "interface_energy_with_no_reservoir_J_per_m2": -1.16, "values_are": "means over the cells", "cells_without_a_result": 0, "barrier_standard_error_eV": 0.27, "barrier_standard_error_is": "from the 0.27 eV by which such a contact's cells usually scatter", "chemical_potentials_against_the_elements_eV": {"Zn": -1.64, "O": -1.64, "Zr": -0.36, "Co": -0.18}, "cells": [{"contact_face": "(111)", "contact_strains_percent": [0.7, 0.7], "area_angstrom2": 63.6, "formula": "Co39O63Zn56Zr28", "electron_barrier_eV": -0.91, "hole_barrier_eV": 3.41, "interface_energy_J_per_m2": -2.98, "rough_electron_barrier_at_the_opposite_face_eV": null, "depth_of_the_deepest_atom_whose_bonding_differs_from_the_bulks_angstrom": 5.8, "k_mesh": [4, 4, 1], "largest_force_eV_per_angstrom": 0.104, "relaxation_settled": true, "thickest_mixed_layer_angstrom": 2.8, "contact_atoms": 67, "contact_atoms_over_3.6_angstrom_from_the_semiconductors": 36, "structure_from_the_learned_potential": {"lattice_angstrom": [[-1.619, 8.415, 0.0], [-6.478, -5.61, 0.0], [0.89, -1.971, 38.401]], "species": ["Co", "Co", "Co", "Co", "Co", "Co", "Co", "Co", "Co", "Zr", "Zr", "Zr", "Co", "Co", "Co", "Zr", "Zr", "O", "Zr", "O", "O", "O", "Zn", "Zn", "Zn", "Zr", "O", "O", "O", "Zr", "Zn", "Zn", "Zn", "Zn", "O", "O", "O", "O", "O", "O", "O", "Zn", "Zn", "Zn", "Zn", "Zn", "Zn", "Zn", "O", "O", "O", "O", "O", "O", "O", "Zn", "Zn", "Zn", "Zn", "Zn", "Zn", "Zn", "O", "O", "O", "O", "O", "O", "O", "Zn", "Zn", "Zn", "Zn", "Zn", "Zn", "Zn", "O", "O", "O", "O", "O", "O", "O", "Zn", "Zn", "Zn", "Zn", "Zn", "Zn", "Zn", "O", "O", "O", "O", "O", "O", "O", "Zn", "Zn", "Zn", "Zn", "Zn", "Zn", "Zn", "O", "O", "O", "O", "O", "O", "O", "Zn", "Zn", "Zn", "Zn", "Zn", "Zn", "Zn", "Zn", "Zn", "Zn", "Zn", "Zn", "Zn", "O", "O", "O", "O", "Zn", "O", "O", "O", "Zr", "Zr", "Zr", "O", "O", "Zr", "O", "O", "O", "O", "O", "Zr", "Zr", "Co", "Zr", "Co", "Co", "Zr", "Co", "Co", "Co", "Co", "Co", "Co", "Co", "Co", "Co", "Zr", "Zr", "Zr", "Co", "Co", "Co", "Zr", "Zr", "Zr", "Co", "Co", "Co", "Co", "Co", "Co", "Co", "Co", "Co", "Zr", "Zr", "Zr", "Co", "Co", "Co", "Zr", "Zr", "Zr"], "cartesian_positions_angstrom": [[-6.133, -4.694, -15.87], [-5.358, 4.159, -15.84], [-1.249, 2.764, -15.836], [-2.842, -1.897, -15.715], [-2.072, 0.443, -15.842], [-2.914, 4.514, -15.852], [-4.433, -0.034, -15.616], [-6.153, 1.773, -15.629], [-6.859, -0.641, -15.665], [-5.094, -2.268, -14.305], [-2.066, 6.375, -14.297], [-3.763, 2.396, -14.33], [-1.009, 1.388, -14.002], [-4.283, 5.016, -13.87], [-5.737, 0.246, -13.518], [-6.736, 3.126, -13.481], [-1.197, 3.684, -12.744], [-6.105, -3.463, -12.654], [-2.858, -0.312, -13.101], [-4.82, 3.442, -12.831], [-0.695, -0.336, -13.051], [-2.425, 1.925, -12.699], [-3.419, 5.448, -11.786], [-7.331, 0.735, -11.653], [-4.83, 1.782, -11.612], [-6.151, -3.762, -10.367], [-6.958, -1.882, -10.715], [-2.956, -0.591, -11.012], [-4.474, -2.848, -10.451], [-4.884, -0.834, -10.5], [-4.683, 4.011, -9.966], [-2.709, 7.433, -10.099], [-2.185, 4.59, -9.91], [-6.49, 2.129, -9.89], [-6.46, -3.718, -8.347], [-4.897, -0.879, -8.427], [-3.222, 1.874, -8.153], [-1.644, 4.662, -8.082], [-1.615, -0.955, -8.177], [-4.842, 4.626, -8.04], [-6.472, 1.867, -7.96], [-4.803, -2.77, -7.569], [-3.21, 0.052, -7.603], [-1.666, 2.763, -7.512], [-6.499, -0.023, -7.498], [-6.507, -5.606, -7.473], [-4.772, 2.734, -7.414], [-3.275, 5.628, -7.431], [-4.865, -2.778, -5.62], [-6.474, -0.02, -5.549], [-3.251, -0.02, -5.616], [-4.855, 2.799, -5.46], [-0.013, 0.028, -5.538], [-1.6, 2.793, -5.552], [-3.239, 5.622, -5.492], [-6.458, -3.717, -4.889], [-1.621, 4.658, -4.893], [-4.848, -0.928, -4.895], [-6.491, 1.858, -4.899], [-1.638, -0.914, -4.891], [-3.223, 1.842, -4.9], [-4.877, 4.679, -4.897], [-6.478, -3.74, -2.929], [-1.619, 4.675, -2.929], [-4.858, -0.935, -2.929], [-6.478, 1.87, -2.929], [-1.619, -0.935, -2.929], [-3.239, 1.87, -2.929], [-4.858, 4.675, -2.929], [-4.858, -2.805, -2.296], [-6.478, 0.0, -2.296], [-3.239, 0.0, -2.296], [-4.858, 2.805, -2.296], [0.0, 0.0, -2.296], [-1.619, 2.805, -2.296], [-3.239, 5.61, -2.296], [-4.858, -2.805, -0.316], [-6.478, 0.0, -0.316], [-3.239, 0.0, -0.316], [-4.858, 2.805, -0.316], [0.0, 0.0, -0.316], [-1.619, 2.805, -0.316], [-3.239, 5.61, -0.316], [-6.478, -3.74, 0.316], [-1.619, 4.675, 0.316], [-4.858, -0.935, 0.316], [-6.478, 1.87, 0.316], [-1.619, -0.935, 0.316], [-3.239, 1.87, 0.316], [-4.858, 4.675, 0.316], [-6.478, -3.74, 2.296], [-1.619, 4.675, 2.296], [-4.858, -0.935, 2.296], [-6.478, 1.87, 2.296], [-1.619, -0.935, 2.296], [-3.239, 1.87, 2.296], [-4.858, 4.675, 2.296], [-4.858, -2.805, 2.929], [-6.478, 0.0, 2.929], [-3.239, 0.0, 2.929], [-4.858, 2.805, 2.929], [0.0, 0.0, 2.929], [-1.619, 2.805, 2.929], [-3.239, 5.61, 2.929], [-4.823, -2.832, 4.937], [-6.534, -0.017, 4.95], [-3.253, 0.01, 4.966], [-4.862, 2.798, 4.929], [-0.008, 0.01, 4.926], [-1.589, 2.855, 4.921], [-3.262, 5.591, 4.918], [-6.465, -3.652, 5.689], [-1.677, 4.697, 5.789], [-4.899, -0.956, 5.236], [-6.453, 1.833, 5.621], [-1.64, -0.997, 5.564], [-3.203, 1.91, 5.314], [-4.833, 4.649, 5.746], [-6.482, -5.584, 7.276], [-7.658, -0.154, 8.231], [-3.139, 3.926, 7.752], [-5.734, 2.341, 7.96], [-6.793, -3.166, 8.116], [-2.057, -0.976, 8.082], [-3.88, 2.052, 8.424], [-6.372, -1.443, 9.03], [-3.46, -1.73, 9.056], [-6.274, 3.734, 9.418], [-5.347, 4.985, 8.173], [-1.243, 1.386, 9.567], [-2.884, 4.208, 9.81], [-1.613, 6.638, 9.878], [-4.933, -1.353, 10.389], [-3.041, 2.157, 10.276], [-6.211, -5.432, 10.393], [-3.73, 0.255, 11.08], [-5.414, -3.033, 11.603], [-2.007, 5.245, 11.431], [-6.327, -0.396, 11.751], [-4.666, 2.699, 11.725], [-1.835, 3.158, 11.81], [-3.973, 5.885, 11.914], [-1.036, 0.52, 11.982], [-2.622, -0.644, 12.731], [-5.373, 4.509, 12.677], [-5.282, -1.609, 13.027], [-5.579, 1.164, 12.935], [-7.948, 2.288, 13.04], [-3.243, 2.892, 13.098], [-0.621, 2.214, 13.248], [-7.844, 0.728, 14.751], [-3.964, -0.598, 14.843], [-7.013, 3.116, 14.86], [-4.704, -2.972, 14.891], [-2.179, 3.983, 14.87], [-3.011, 1.648, 14.942], [-6.302, -1.11, 15.016], [-4.614, 3.486, 14.931], [-1.353, -0.141, 14.946], [-5.478, 1.218, 16.19], [-0.613, 2.161, 16.332], [-3.87, 5.893, 15.815], [-2.79, 0.239, 16.83], [-6.019, 4.015, 16.839], [-1.217, 5.011, 16.819], [-1.749, 7.678, 17.197], [-3.342, 3.174, 17.246], [-4.852, -1.596, 17.292], [-1.711, 1.234, 18.746], [-4.937, 4.98, 18.74], [-6.567, 0.288, 18.729], [-2.505, -1.137, 18.757], [-5.759, 2.609, 18.764], [-0.9, 3.579, 18.723], [-4.149, 0.773, 18.722], [-5.759, -3.917, 18.741], [-2.551, 5.443, 18.781], [-1.711, 7.81, 20.17], [-3.314, 3.1, 20.22], [-4.996, -1.587, 20.3], [-5.48, 1.122, 20.69], [-0.595, 2.236, 20.684], [-3.936, 5.899, 20.718], [-2.795, 0.267, 21.108], [-6.025, 4.027, 21.14], [-1.206, 5.042, 21.182]]}, "structure_relaxed_in_r2scan": {"lattice_angstrom": [[-1.619, 8.415, 0.0], [-6.478, -5.61, 0.0], [0.932, -1.881, 38.825]], "species": ["Co", "Co", "Co", "Co", "Co", "Co", "Co", "Co", "Co", "Zr", "Zr", "Zr", "Co", "Co", "Co", "Zr", "Zr", "O", "Zr", "O", "O", "O", "Zn", "Zn", "Zn", "Zr", "O", "O", "O", "Zr", "Zn", "Zn", "Zn", "Zn", "O", "O", "O", "O", "O", "O", "O", "Zn", "Zn", "Zn", "Zn", "Zn", "Zn", "Zn", "O", "O", "O", "O", "O", "O", "O", "Zn", "Zn", "Zn", "Zn", "Zn", "Zn", "Zn", "O", "O", "O", "O", "O", "O", "O", "Zn", "Zn", "Zn", "Zn", "Zn", "Zn", "Zn", "O", "O", "O", "O", "O", "O", "O", "Zn", "Zn", "Zn", "Zn", "Zn", "Zn", "Zn", "O", "O", "O", "O", "O", "O", "O", "Zn", "Zn", "Zn", "Zn", "Zn", "Zn", "Zn", "O", "O", "O", "O", "O", "O", "O", "Zn", "Zn", "Zn", "Zn", "Zn", "Zn", "Zn", "Zn", "Zn", "Zn", "Zn", "Zn", "Zn", "O", "O", "O", "O", "Zn", "O", "O", "O", "Zr", "Zr", "Zr", "O", "O", "Zr", "O", "O", "O", "O", "O", "Zr", "Zr", "Co", "Zr", "Co", "Co", "Zr", "Co", "Co", "Co", "Co", "Co", "Co", "Co", "Co", "Co", "Zr", "Zr", "Zr", "Co", "Co", "Co", "Zr", "Zr", "Zr", "Co", "Co", "Co", "Co", "Co", "Co", "Co", "Co", "Co", "Zr", "Zr", "Zr", "Co", "Co", "Co", "Zr", "Zr", "Zr"], "cartesian_positions_angstrom": [[-6.138, -4.757, -16.072], [-5.354, 4.101, -16.023], [-1.25, 2.746, -15.974], [-2.913, -1.97, -15.901], [-2.114, 0.37, -16.001], [-2.947, 4.518, -16.019], [-4.494, -0.07, -15.787], [-6.157, 1.729, -15.881], [-6.865, -0.611, -15.906], [-5.178, -2.302, -14.321], [-2.101, 6.305, -14.308], [-3.739, 2.402, -14.377], [-1.015, 1.479, -14.098], [-4.322, 4.995, -14.021], [-5.662, 0.197, -13.602], [-6.785, 3.099, -13.616], [-1.207, 3.699, -12.696], [-6.067, -3.553, -12.637], [-2.875, -0.279, -13.055], [-4.897, 3.38, -12.92], [-0.756, -0.328, -13.204], [-2.42, 1.936, -12.734], [-3.456, 5.409, -11.871], [-7.25, 0.724, -11.763], [-4.888, 1.804, -11.649], [-6.142, -3.785, -10.419], [-6.968, -1.938, -10.679], [-2.939, -0.635, -11.02], [-4.439, -2.878, -10.42], [-4.894, -0.87, -10.481], [-4.603, 4.02, -9.982], [-2.707, 7.558, -10.085], [-2.01, 4.899, -9.972], [-6.529, 2.023, -9.874], [-6.442, -3.722, -8.361], [-4.889, -0.872, -8.401], [-3.221, 1.868, -8.105], [-1.632, 4.681, -8.087], [-1.62, -0.954, -8.155], [-4.83, 4.618, -8.056], [-6.488, 1.888, -7.931], [-4.797, -2.782, -7.584], [-3.216, 0.044, -7.586], [-1.65, 2.783, -7.559], [-6.488, -0.009, -7.494], [-6.521, -5.576, -7.473], [-4.779, 2.744, -7.414], [-3.269, 5.621, -7.442], [-4.863, -2.782, -5.621], [-6.472, -0.017, -5.535], [-3.251, -0.018, -5.589], [-4.853, 2.801, -5.448], [-0.015, 0.032, -5.524], [-1.596, 2.798, -5.569], [-3.236, 5.62, -5.488], [-6.461, -3.708, -4.897], [-1.619, 4.657, -4.903], [-4.848, -0.932, -4.899], [-6.492, 1.864, -4.907], [-1.634, -0.916, -4.897], [-3.213, 1.851, -4.914], [-4.875, 4.684, -4.904], [-6.478, -3.74, -2.929], [-1.619, 4.675, -2.929], [-4.858, -0.935, -2.929], [-6.478, 1.87, -2.929], [-1.619, -0.935, -2.929], [-3.239, 1.87, -2.929], [-4.858, 4.675, -2.929], [-4.858, -2.805, -2.296], [-6.478, 0.0, -2.296], [-3.239, 0.0, -2.296], [-4.858, 2.805, -2.296], [0.0, 0.0, -2.296], [-1.619, 2.805, -2.296], [-3.239, 5.61, -2.296], [-4.858, -2.805, -0.316], [-6.478, 0.0, -0.316], [-3.239, 0.0, -0.316], [-4.858, 2.805, -0.316], [0.0, 0.0, -0.316], [-1.619, 2.805, -0.316], [-3.239, 5.61, -0.316], [-6.478, -3.74, 0.316], [-1.619, 4.675, 0.316], [-4.858, -0.935, 0.316], [-6.478, 1.87, 0.316], [-1.619, -0.935, 0.316], [-3.239, 1.87, 0.316], [-4.858, 4.675, 0.316], [-6.478, -3.74, 2.296], [-1.619, 4.675, 2.296], [-4.858, -0.935, 2.296], [-6.478, 1.87, 2.296], [-1.619, -0.935, 2.296], [-3.239, 1.87, 2.296], [-4.858, 4.675, 2.296], [-4.858, -2.805, 2.929], [-6.478, 0.0, 2.929], [-3.239, 0.0, 2.929], [-4.858, 2.805, 2.929], [0.0, 0.0, 2.929], [-1.619, 2.805, 2.929], [-3.239, 5.61, 2.929], [-4.804, -2.836, 4.926], [-6.542, -0.04, 4.956], [-3.261, 0.011, 4.957], [-4.855, 2.804, 4.92], [0.01, 0.005, 4.934], [-1.597, 2.846, 4.913], [-3.253, 5.606, 4.902], [-6.458, -3.65, 5.649], [-1.695, 4.679, 5.796], [-4.898, -0.961, 5.285], [-6.421, 1.812, 5.6], [-1.646, -0.979, 5.54], [-3.208, 1.904, 5.363], [-4.812, 4.662, 5.74], [-6.466, -5.607, 7.232], [-7.745, -0.248, 8.273], [-3.231, 3.886, 7.773], [-5.729, 2.303, 7.985], [-6.761, -3.135, 8.057], [-2.024, -1.047, 8.056], [-3.885, 2.067, 8.473], [-6.325, -1.425, 8.964], [-3.465, -1.756, 8.996], [-6.285, 3.713, 9.43], [-5.423, 4.963, 8.155], [-1.213, 1.441, 9.474], [-2.784, 4.219, 9.716], [-1.63, 6.674, 9.798], [-4.906, -1.336, 10.371], [-2.964, 2.148, 10.304], [-6.25, -5.421, 10.4], [-3.67, 0.246, 10.998], [-5.436, -2.968, 11.592], [-2.002, 5.284, 11.382], [-6.323, -0.321, 11.648], [-4.624, 2.716, 11.716], [-1.852, 3.236, 11.818], [-4.045, 5.845, 11.782], [-1.151, 0.652, 11.9], [-2.556, -0.707, 12.659], [-5.447, 4.478, 12.595], [-5.266, -1.492, 13.064], [-5.618, 1.218, 12.876], [-7.951, 2.339, 13.005], [-3.254, 2.941, 13.182], [-0.618, 2.203, 13.219], [-7.861, 0.772, 14.798], [-3.962, -0.593, 14.893], [-7.026, 3.148, 14.936], [-4.716, -2.963, 14.944], [-2.184, 3.98, 14.954], [-3.038, 1.589, 14.949], [-6.358, -1.078, 15.023], [-4.661, 3.521, 14.988], [-1.365, -0.112, 15.012], [-5.496, 1.233, 16.25], [-0.615, 2.172, 16.391], [-3.851, 5.923, 15.866], [-2.789, 0.303, 16.941], [-6.048, 4.034, 16.931], [-1.174, 4.996, 16.945], [-1.773, 7.699, 17.368], [-3.36, 3.21, 17.374], [-4.82, -1.587, 17.4], [-1.713, 1.263, 18.886], [-4.964, 4.992, 18.872], [-6.551, 0.304, 18.893], [-2.518, -1.094, 18.879], [-5.765, 2.636, 18.886], [-0.893, 3.587, 18.906], [-4.142, 0.795, 18.876], [-5.77, -3.899, 18.894], [-2.532, 5.454, 18.881], [-1.694, 7.793, 20.334], [-3.314, 3.132, 20.357], [-4.988, -1.553, 20.395], [-5.465, 1.213, 20.881], [-0.613, 2.184, 20.874], [-3.906, 5.926, 20.902], [-2.78, 0.288, 21.389], [-6.014, 4.064, 21.418], [-1.177, 5.022, 21.487]]}}], "notes_on_the_results": {"why_null": "Values of rough_electron_barrier_at_the_opposite_face_eV that aren't known to be sound are left out.", "notes": ["in cell 1 one or more of the contact's atoms have at least four O neighbours, as in their oxide, which the mixed layer's thickness can miss; the barrier is that of this reacted interface", "in cell 1 the two interfaces together hold much more O than the semiconductor's formula gives, as the search could add and remove atoms; a real contact with less O to draw on could have another barrier", "at electron barriers under 0.37 eV the Fermi level is inside r²SCAN's own conduction band, whose electrons may hold the barrier up", "in its cell the two crystals have mixed, so the interface isn't abrupt: the barrier there is that of the mixed layer found, and not of the contact's own crystal and face, and the interface energy includes the heat of that reaction, as far as this thin cell and short search let it go", "the search could add or remove atoms at the chemical potentials given, as if from a reservoir, and the interface energy includes what that gained; had the two crystals been their only source, with pure elements left over, the same cells would give −1.16 J/m², or less if those elements reacted in turn", "the learned potential has no spin; in r²SCAN the moments were started parallel, and some may have turned over; no other start was tried, though another order may lie lower, and the real crystal may be antiferromagnetic or nonmagnetic"]}, "run_times": ["structure search with the learned potential PET-MAD (186 atoms): 1,084 s on 16 vCPUs (AMD EPYC).", "r²SCAN relaxation in our DFT code (186 atoms): 1,108 s on 16 vCPUs (AMD EPYC).", "r²SCAN single point in our DFT code (186 atoms): 3,821 s on 60 vCPUs (Intel Xeon).", "r²SCAN relaxation of the bulk contact, strained and unstrained, in our DFT code (6 atoms): 213 s on 4 vCPUs (Intel Xeon)."]}